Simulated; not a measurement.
{"formula": "Li2BeBr4", "space_group": "I-42m", "property": "orbital make-up of the electronic states", "method": {"name": "r²SCAN+rVV10, with Löwdin's projections of the states", "program": "our DFT code", "known_error": "In our tests on 61 crystals, our DFT code and VASP agreed within 0.05 eV on a centre and 1 point on a share nine times in ten, but another choice of orbitals often changes a share by 10 to 60% of itself, and typically moves a centre by 0.1 eV, or by 0.3 for an early metal's d and 0.7 for a metal's p."}, "notes": ["Our DFT code projects the states on free atoms' orbitals, made orthogonal by Löwdin's method, and our own script averages over energy, so counts and shares are approximate.", "A shell's centre is the mean energy of the middle 80% of its filled states, over all its element's atoms, and its marks are the means around their 10% and 90% points. Its count includes its share of the bonds, so a formally empty shell has one too.", "Energies are from the valence-band top, and states are counted down to −17 eV. A shell may have gaps between its marks, so its centre is a mean and needn't be a level. Weight in a distant band can pull a mark far out, and the centre too.", "The shares of the highest filled and the lowest empty state are means over any states that are degenerate with them. Those within 0.3 eV can differ, since a flatter band nearby can outweigh that state.", "These states are calculated without spin–orbit coupling, which would split Br 4p.", "The remaining notes are on the crystal's structure and ground state.", "The gap of a halide in r²SCAN+rVV10 is typically 25 to 35% too narrow, by our tests."], "caution": "Some of these results are doubtful; see the notes after them.", "structure": {"cell": {"a": 6.202, "c": 9.351}, "sites": [["Li", "4c", 0, 0.5, 0], ["Be", "2a", 0, 0, 0], ["Br", "8i", 0.2093, 0.2093, 0.1297]], "relaxed_in": "r²SCAN+rVV10", "starting_structure": "a calculated one from the Alexandria database"}, "values": {"filled_shells": {"Br 4p": {"electrons_per_atom": 5.5, "centre_eV": -1.3, "lower_mark_eV": -2.9, "upper_mark_eV": -0.3}}, "shares_within_0.3_eV_of_the_valence_band_top_percent": {"Br 4p": 99, "the rest": 1}, "shares_within_0.3_eV_of_the_conduction_band_bottom_percent": {"Br 4p": 4, "the rest": 96}, "shares_of_the_highest_filled_state_percent": {"Br 4p": 99, "the rest": 1}, "shares_of_the_lowest_empty_state_percent": {"Br 4p": 2, "the rest": 98}}, "ground_state": {"method": "r²SCAN+rVV10", "program": "our DFT code", "energy_above_hull_meV_per_atom": 33, "magnetic_order": "none"}, "notes_on_the_results": {"notes": ["The rest of the states lies in shells that aren't named, such as most elements' outer s, or in no orbital, as between the atoms. At the conduction-band bottom it is so large that the named shells are a poor description. Most metals' empty p shells aren't projected on, so their neighbours' counts and shares take in part of that weight.", "The remaining notes are on the crystal's structure and ground state.", "The crystal's relaxation moved far from the starting structure.", "The crystal lies 33 meV per atom above another structure of this formula, one built by analogy in space group Pnma."]}, "run_times": {"this_property": ["Our DFT code, r²SCAN+rVV10 single point with density of states (7 atoms, 6×6×6 k-mesh, 12×12×12 k-mesh for the density of states): 13 s on 16 vCPUs (Intel Xeon)."]}}